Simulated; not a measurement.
{"what": "the O 1s XPS line, atom by atom", "series": ["the O 1s line in this stack, by the atom's bonds and depth, with typical atoms of the commonest and the most unlike bondings", "the O 1s line of O in each bonding at an interface, from that of the amorphous SiO₂ there, by the stack"], "stack": "SiO₂ on 4H-SiC(1-100)", "model": "The clean cell has 265 atoms and is 12.3 × 10.1 Å in the plane. It repeats 13 Å of 4H-SiC and 12 Å of amorphous SiO₂, with no vacuum. In the plane the 4H-SiC has r²SCAN's lattice constant (a = 3.078 Å). The film is one small, fully bonded network of about 2.2 g/cm³, which stands in for the glass. Interface 1 has seven Si–O, four C–Si and three C–O bonds to the film. Interface 2 has seven Si–O, five C–Si and two C–O bonds to the film. The cell is one of 48 networks that were annealed by switching bonds under a model of springs, with four H atoms on chosen sorts of site. The learned potential PET-MAD relaxed the lowest, and r²SCAN chose among eight for a low energy, a clean gap, a small field in the channel and a usual density. The cell was aged until 47 anneals and pushes with PET-MAD proposed nothing that r²SCAN put 0.01 eV lower. r²SCAN then relaxed its atoms and its period. A real interface has many local structures, and this is only one.", "method": "XPS binding energies by ΔSCF in VASP 6.6.1, with plane waves to 420 eV and PAW potentials, in the screened hybrid HSE06, the meta-GGA r²SCAN and the GGA PBEsol, each self-consistent. A binding energy is the total energy with one core electron taken from one atom, less the ground state's, with the atoms held. The valence electrons relax about the hole. The hole is spherical and has no spin, and the other core electrons are frozen, so there are no multiplets, spin–orbit splittings, satellites or widths. The structures were relaxed beforehand in our DFT code's HSE06. The runs have the one k-point (¼, ¼, ¼). The electron leaves the cell, and the hole's periodic images are removed by this study's own solution of Komsa and Pasquarello's model, with the layers' calculated optical permittivities. That leaves a lone hole at its nearest interface, with the thick layer on each side going on for ever, and with any layer of under 8.5 Å between them as it is. No layer has free carriers. The PAW files are C, H, O and Si_GW. VASP's warning from BRMIX comes once, as a charged cell's run starts from neutral atoms' densities, and is harmless there. Where mixing didn't settle, a run went on by direct minimisation, and any error from FEXCP is that first try's.", "known_errors": "Against measurements, this study's HSE06 values (r²SCAN's at metals) were off on average by 0.32 eV (28.4%) in 55 shifts of atoms at interfaces or defects (with the right sign in 50 of the 51 of 0.3 eV or more), 0.33 eV (12.1%) in 16 shifts between layers (with the right sign in 16 of the 16 of 0.3 eV or more) and 0.42 eV (42% of a typical shift of 1 eV) in 38 lines counted from another element's or from a metal's Fermi level. Our marks are 25% with nine right signs in ten for each of the first two groups, and 0.5 eV for the third. By those, the first misses. Without GeO₂'s values, whose miss led us to change Ge's PAW file, the first group was 0.29 eV (26.6%) off, and the first misses. 49 more measured values have no calculated one. A measured peak's assignment to a bonding is itself often inferred, and some were measured on another shell, as Ga's and Ge's 3d. Of the shifts in the first two groups, O's 12 were 0.50 eV (32.1%) off. As a test of the frozen core, HSE06's shifts between gas molecules were set against all-electron ΔSCF in PySCF: O 1s was, on average over 15 shifts, 0.02 eV (1%) off. In r²SCAN, a cell of twice the area moved six shifts in three clean stacks by up to 0.04 eV (4% of a shift of 1 eV), and a 4 × 4 mesh of k-points by up to 0.01. A shift between two layers includes this model's interface dipole. Its error can only be judged from the band offsets, which have the functional's own error too.", "conventions": "A shift is positive where the binding energy is higher, and counts from a layer's mean line in the clean stack: O 1s from that of the amorphous SiO₂. A mean line is that of the layer's regular inner atoms, with their mean initial state and the mean screening of up to three of them. A shift's initial-state part is that of the core's Kohn–Sham level in the ground state, and its final-state part is the rest, which comes from how the hole is screened. Each binding energy is calculated as a difference from the same line in a gas, and put on an absolute scale by the measured O 1s at 539.9 eV in H₂O (as given in Huang, J. Chem. Theory Comput., 20, 7990, 2024). A shift uses no measured value. The valence edge of 4H-SiC is its bulk's, at the layer's middle in the clean stack, in each functional's own bands, and a crystal's includes spin–orbit coupling. Its distance from this cell's last filled level is our DFT code's, with r²SCAN's for PBEsol. A measurement from the Fermi level is higher by that level's height over the edge. An IAO charge is an atom's charge in our DFT code's intrinsic atomic orbitals, in HSE06, without the hole. Atoms keep their numbers in the clean stack. A depth counts from the plane that divides two layers, which an interface's own atoms can lie on either side of. Both interfaces are 4H-SiC(1-100) under SiO₂.", "mean_lines": [{"line": "O 1s", "layer": "amorphous SiO₂", "inner_atoms": 36, "of_which_a_hole_counts_in_the_mean": 3, "shift_eV": "the zero", "O 1s binding energy from the valence edge of 4H-SiC, eV": {"HSE06": 530.67, "r²SCAN": 531.18, "PBEsol": 531.44}, "standard_deviation_of_their_initial_state_shifts_in_PBEsol_eV": 0.18, "slope_of_the_layer's_initial_state_shifts_along_z_in_PBEsol_eV_per_nm": 0.3, "part of the line that is screening by the other layers, in the continuum model, eV": -0.16}], "atoms_with_a_hole": [{"atom": "O215", "place": "0.3 Å into the amorphous SiO₂ from interface 1", "bonds_angstrom": {"Si169": 1.63, "Si145": 1.653}, "bond_angles_degrees": [124], "iao_charge": -0.88, "O 1s shift, eV": {"HSE06": -0.64, "r²SCAN": -0.64, "PBEsol": -0.67}, "parts_of_PBEsol's_shift_eV": {"initial_state": 0.04, "final_state": -0.71}}, {"atom": "O260", "place": "5.4 Å into the amorphous SiO₂ from interface 1", "bonds_angstrom": {"Si176": 1.644, "Si189": 1.645}, "bond_angles_degrees": [127], "iao_charge": -0.93, "O 1s shift, eV": {"HSE06": -0.06, "r²SCAN": -0.07, "PBEsol": -0.05}, "parts_of_PBEsol's_shift_eV": {"initial_state": -0.06, "final_state": 0.01}}, {"atom": "O259", "place": "6.0 Å into the amorphous SiO₂ from interface 1", "bonds_angstrom": {"Si165": 1.607, "Si195": 1.619}, "bond_angles_degrees": [147], "iao_charge": -0.93, "O 1s shift, eV": {"HSE06": 0.02, "r²SCAN": 0.04, "PBEsol": 0.02}, "parts_of_PBEsol's_shift_eV": {"initial_state": -0.07, "final_state": 0.09}}, {"atom": "O218", "place": "5.3 Å into the amorphous SiO₂ from interface 2", "bonds_angstrom": {"Si174": 1.689, "Si190": 1.695}, "bond_angles_degrees": [151], "iao_charge": -0.9, "O 1s shift, eV": {"HSE06": 0.34, "r²SCAN": 0.35, "PBEsol": 0.35}, "parts_of_PBEsol's_shift_eV": {"initial_state": 0.46, "final_state": -0.11}}, {"atom": "O234", "place": "1.2 Å into the amorphous SiO₂ from interface 2", "bonds_angstrom": {"C6": 1.47, "Si168": 1.646}, "bond_angles_degrees": [128], "iao_charge": -0.66, "O 1s shift, eV": {"HSE06": -0.32, "r²SCAN": -0.35, "PBEsol": -0.32}, "parts_of_PBEsol's_shift_eV": {"initial_state": 0.6, "final_state": -0.92}}], "agreement_of_the_functionals_on_those_shifts": {"margin": 0.1, "all methods": {"on_each_atom's_sign": {"agree": 3, "disagree": 0, "too_close_to_tell": 2}, "on_each_pair's_order": {"agree": 9, "disagree": 0, "too_close_to_tell": 1}}, "r²SCAN against HSE06": {"on_each_atom's_sign": {"agree": 3, "disagree": 0, "too_close_to_tell": 2}, "on_each_pair's_order": {"agree": 9, "disagree": 0, "too_close_to_tell": 1}, "mean_difference": -0.002, "mean_absolute_difference_as_percent_of_the_mean_size": 5.1, "mean_absolute_difference_in_changes_between_atoms_as_percent_of_their_mean_size": 5.2}, "PBEsol against HSE06": {"on_each_atom's_sign": {"agree": 3, "disagree": 0, "too_close_to_tell": 2}, "on_each_pair's_order": {"agree": 9, "disagree": 0, "too_close_to_tell": 1}, "mean_difference": -0.002, "mean_absolute_difference_as_percent_of_the_mean_size": 3.6, "mean_absolute_difference_in_changes_between_atoms_as_percent_of_their_mean_size": 3.9}}, "PBEsol's initial-state shifts of all the O atoms, with no hole": [{"layer": "amorphous SiO₂", "bonded_to": "one C and one Si", "atoms": 5, "mean_eV": 0.45, "range_eV": [0.35, 0.6]}, {"layer": "amorphous SiO₂", "bonded_to": "two Si", "atoms": 64, "mean_eV": 0.0, "range_eV": [-0.38, 0.46]}], "median minutes for one hole on 32 CPUs, with each functional starting from the last one's orbitals": {"PBEsol": 2.5, "r²SCAN": 2.6, "HSE06": 14.3}, "run_times": ["single points of the ground state in VASP, in PBEsol, then r²SCAN, then HSE06 (265 atoms): 2,223 s on 32 vCPUs (AMD EPYC).", "single points with a core hole in VASP, in PBEsol, then r²SCAN, then HSE06, 5 runs (265 atoms): 1,045 to 1,461 s each on 32 vCPUs (AMD EPYC, Intel Xeon)."]}